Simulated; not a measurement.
{"formula": "MnRh6Pd", "space_group": "P4/mmm", "property": "Bader charges", "method": {"name": "r²SCAN, with Bader's analysis of the density", "program": "our DFT code", "known_error": "In our tests on over 100 crystals, our DFT code's and VASP's mean charges of an element differed by 0.01 e in the median, and by about 0.3 e at most, in perchlorates, where our DFT code's match a calculation with all the electrons."}, "notes": ["Sites are numbered by element in the order of the structure's list, and are given only where an element's atoms differ by 0.05 e or more.", "A Bader charge is not an oxidation state: in a salt it's usually smaller, and in an alloy it also counts how the atoms share the space.", "Our own script averages the atoms' charges, and gives any maximum of the density on a bond between two like atoms of a non-metal or metalloid to those atoms.", "Electrons between the atoms, as in an electride, count as an atom's unless the density has a maximum there.", "The remaining notes are on the crystal's structure and ground state.", "r²SCAN can give a metal moments that are too large, or that the real one lacks, and can choose the wrong order."], "structure": {"cell": {"a": 3.811, "c": 7.629}, "sites": [["Mn", "1a", 0, 0, 0], ["Rh", "1c", 0.5, 0.5, 0], ["Rh", "1d", 0.5, 0.5, 0.5], ["Rh", "4i", 0, 0.5, 0.2454], ["Pd", "1b", 0, 0, 0.5]], "relaxed_in": "r²SCAN", "starting_structure": "a calculated one from the Alexandria database"}, "values": {"mean_charges_e": {"Mn": 0.92, "Rh": -0.14, "Pd": -0.06}, "charges_of_unlike_sites_e": {"Rh1": -0.24, "Rh2": -0.02, "Rh3": -0.15}, "mean_basin_volumes_Å3": {"Mn": 9.7, "Rh": 14.5, "Pd": 13.9}}, "ground_state": {"method": "r²SCAN", "program": "our DFT code", "energy_above_hull_meV_per_atom": 86, "magnetic_order": "antiferromagnetic"}, "run_times": {"this_property": ["Our DFT code, r²SCAN single point with Bader charges (16 atoms, 392 k-points, spin-polarised): 17 s on 16 vCPUs (AMD EPYC)."]}}